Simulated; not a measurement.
{"formula": "Ni4Ge3Si", "space_group": "Pm", "property": "surface energy and work function", "of": {"face": "(1 0 -1)", "terminations": ["Ge, with Ge at 0.65 Å and Ni at 0.76 Å beneath it as cut", "Ge, with Si at 0.65 Å beneath it as cut"]}, "method": {"name": "r²SCAN on a slab", "program": "dft", "known_error": "In our r²SCAN tests, work functions were 0.2 eV too low on average and up to 0.7 (37 faces of 16 crystals), and five elements' mean surface energies within 21% of measurement; compounds' are untested."}, "notes": ["The slab has no spin, so any moment that Ni would take up at the face is left out.", "The surface stress is rough: in our test on one face of a metal, it went from 0.8 to 1.9 N/m with the mesh and the thickness.", "The cut breaks 18.8 Ni–Ge (2.37 to 2.42 Å), 7.5 Ge–Ge (2.81 Å), 7.5 Ge–Si (2.78 Å), 7.5 Ni–Ni (2.69 to 2.81 Å) and 3.8 Ni–Si (2.43 Å) bonds per nm², for the two new faces together.", "The slab's two sides differ, so its energy and stress are their means, and any pair of numbers is in the order of the terminations.", "The slab is bare and stoichiometric. A learned potential (PET-OMat) chose its cut and starting positions, from which r²SCAN relaxed it, with its middle held. A reconstruction may have been missed, and no other thickness was tried."], "structure": {"cell": {"a": 5.279, "b": 3.407, "c": 5.758, "beta": 90.02}, "sites": [["Ni", "1a", 0, 0, 0], ["Ni", "1a", 0.4822, 0, 0.1147], ["Ni", "1b", 0.0057, 0.5, 0.6059], ["Ni", "1b", 0.4982, 0.5, 0.4858], ["Ge", "1a", 0.3107, 0, 0.7153], ["Ge", "1a", 0.811, 0, 0.3833], ["Ge", "1b", 0.6883, 0.5, 0.8887], ["Si", "1b", 0.1854, 0.5, 0.2183]], "relaxed_in": "r²SCAN", "starting_structure": "a calculated one from the Open Quantum Materials Database", "slab": {"atoms": 24, "thickness_A": 11.7, "surface_cell": {"a": 3.41, "b": 7.81, "gamma": 90.0}}}, "values": {"mean_surface_energy_J_per_m2": 1.56, "work_function_eV": [4.92, 5.02], "mean_tensile_surface_stress_averaged_over_directions_N_per_m": 2.9, "outer_atoms_move_out_from_slab_middle_A": [{"Ge": -0.02}, {"Ge": -0.03}]}, "ground_state": {"method": "r²SCAN", "program": "dft", "energy_above_hull_meV_per_atom": 21, "magnetic_order": "none"}, "notes_on_the_results": {"notes": ["Another cut of this face gives 1.59 J/m², as the mean of its two sides."]}, "run_times": {"this_property": ["The learned potential PET-OMat, first guess at the structure, which DFT may not use (8 atoms): 14 s on 4 vCPUs (AMD EPYC).", "The learned potential PET-OMat, screening and relaxations of candidate slabs, 4 runs (at most 112 atoms): from 57 s (1 face) to 5.3 min (14 faces) on 16 vCPUs, summing to 8.8 min.", "r²SCAN relaxation in a fixed cell, 5 runs (cell with vacuum): from 32 s (24 atoms, 55 k-points, 4 steps) to 2.3 min (48 atoms, 42 k-points, 5 steps) on 16 vCPUs (AMD EPYC), summing to 7.0 min.", "r²SCAN single point, 10 runs: from 24 s (8 atoms, 1,904 k-points) to 2.7 min (48 atoms, 88 k-points, cell with vacuum) on 16 vCPUs, summing to 12 min.", "Together these used 7.3 vCPU-hours.", "These runs were for 5 cuts of its faces together."]}}